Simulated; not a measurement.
{"formula": "Sc2NiGa", "space_group": "P4/mmm", "property": "relaxed structure and formation energy", "method": {"name": "r²SCAN", "program": "dft", "known_error": "On alloys and other crystals with few anions or none in our tests, it missed measured formation enthalpies by 0.05 eV per atom and volumes by 1.5% on average. Its competing phases and elements may have used any of our builds. Put on one zero, their energies agreed within 0.13 meV per atom in nine of ten, but about one magnetic run in fifty ended in another state."}, "notes": ["A learned potential took the relaxation's first steps, and DFT finished it. No distortion of lower symmetry was looked for, except any that an order of spins or orbitals brings, so the crystal may be unstable against one.", "The hull is built from a list of measured and predicted phases of these elements, in the same method. Most of those were relaxed by a learned potential and then loosely by DFT, which in a few left the potential's cell as it was.", "In our tests the cohesive energies of 22 transition metals missed by 0.4 eV per atom on average, and a compound carries its elements' errors in proportion.", "The states at the Fermi level are averaged over about 0.1 eV.", "The formation energy is relative to hcp Sc (ferromagnetic in r²SCAN, unlike the real metal; the moments lower that metal by about 40 meV per Sc atom), ferromagnetic fcc Ni and α-Ga."], "caution": "Some of these results are doubtful; see the notes after them.", "structure": {"cell": {"a": 3.225, "c": 6.596}, "sites": [["Sc", "2g", 0, 0, 0.2304], ["Ni", "1c", 0.5, 0.5, 0], ["Ga", "1d", 0.5, 0.5, 0.5]], "relaxed_in": "r²SCAN", "before_relaxation": {"source": "a calculated one from the Alexandria database", "space_group": "P4/mmm", "cell": {"a": 3.272, "c": 6.533}, "sites": [["Sc", "2g", 0, 0, 0.2318], ["Ni", "1c", 0.5, 0.5, 0], ["Ga", "1d", 0.5, 0.5, 0.5]]}}, "values": {"formation_energy_eV_per_atom": -0.57, "energy_above_hull_meV_per_atom": 32, "cohesive_energy_eV_per_atom": 4.46, "band_gap_eV": 0.0, "states_at_fermi_level_per_eV_per_atom": 0.54, "unenhanced_sommerfeld_coefficient_mJ_per_K2_per_mol_of_atoms": 1.28, "density_g_per_cm3": 5.29, "volume_Å3_per_atom": 17.15, "magnetic_order": "none", "dimensions_of_bonding": 3, "is_polar": false, "nearest_neighbours_Å": {"Sc–Ni": 2.74, "Sc–Ga": 2.89}, "neighbours": {"Sc": "4 Ni at 2.74 Å, 4 Ga at 2.89 Å and 6 Sc (1 at 3.04, 4 at 3.22 and 1 at 3.56 Å)", "Ni": "8 Sc at 2.74 Å, 4 Ni at 3.22 Å and 2 Ga at 3.30 Å", "Ga": "8 Sc at 2.89 Å, 4 Ga at 3.22 Å and 2 Ni at 3.30 Å"}, "lowest_mixture_of_other_formulas": [{"formula": "Sc3Ga2", "space_group": "I4/mcm", "share_of_atoms": 0.417, "formation_energy_eV_per_atom": -0.643, "structure_is_from": "the Materials Project"}, {"formula": "Sc2Ni2Ga", "space_group": "Immm", "share_of_atoms": 0.417, "formation_energy_eV_per_atom": -0.615, "structure_is_by_analogy": true}, {"formula": "ScNi", "space_group": "Pm-3m", "share_of_atoms": 0.167, "formation_energy_eV_per_atom": -0.466, "structure_is_from": "the Materials Project"}], "energy_above_that_mixture_meV_per_atom": 32}, "notes_on_the_results": {"notes": ["Learned potentials relaxed some other structures of this formula and put them higher, and DFT didn't calculate them, so one may still be lower. The nearest is in space group Fm-3m, and is estimated to lie about 10 meV per atom higher.", "The relaxed crystal is itself among the listed phases, one from Alexandria.", "No lower state came from starting with parallel or opposed spins. The first, coarse run had moments, which died in the relaxation."]}, "run_times": {"relaxation_and_ground_state": ["The learned potential PET-OMat, first guess at the structure, which DFT may not use (4 atoms): 13 s on 4 vCPUs (AMD EPYC).", "r²SCAN single point, 10 runs: from 6 s (4 atoms, 486 k-points, light settings) to 25 s (8 atoms, 256 k-points, spin-polarised, light settings) on 4 vCPUs (AMD EPYC), summing to 2.2 min.", "r²SCAN relaxation, 2 runs (4 atoms, 512 k-points, spin-polarised, 6 steps): 20 to 22 s each on 4 vCPUs (AMD EPYC).", "r²SCAN relaxation (4 atoms, 3,072 k-points, 5 steps): 11 s on 16 vCPUs (AMD EPYC).", "r²SCAN single point with band energies (4 atoms, 576 k-points, bands at 277 k-points): 10 s on 4 vCPUs (AMD EPYC).", "Together these used 16 vCPU-minutes."]}}